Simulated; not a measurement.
{"formula": "Pd12InSn3", "space_group": "P4/mmm", "property": "Mössbauer parameters", "of": {"nucleus": "119Sn"}, "method": {"name": "r²SCAN", "program": "dft", "known_error": "In our tests its isomer shifts missed 27 measured ones by 0.12 mm/s on average, and its splittings were typically a quarter off, and too large for tin(II)."}, "notes": ["The parameters are for atoms at rest. Velocities are for the γ ray of 23.87 keV. The splitting has the sign of eQVzz, for the excited level's tabulated quadrupole moment Q of −132 mb (Stone, IAEA, INDC(NDS)-0833, 2021). A site's number counts its element's sites in the structure's order.", "The isomer shift is against CaSnO₃ or SnO₂, from the density at the nucleus by a straight line that is fitted to the measured shifts of 27 sites. How well it ranks similar crystals hasn't been tested.", "Spin–orbit coupling is left out, which can move the gradients at and beside In and Sn. In our tests it moved some heavy elements' by next to nothing, and Bi's in Bi₂Se₃ by over half."], "caution": "Some of these results are doubtful; see the notes after them.", "values": {"sites": {"Sn1": {"isomer_shift_mm_per_s": 1.68, "quadrupole_splitting_mm_per_s": 0.01}, "Sn2": {"isomer_shift_mm_per_s": 1.69, "quadrupole_splitting_mm_per_s": 0.02, "Vzz_1e21_V_per_m2": -0.27, "asymmetry": 0, "Vzz_axis": "along c"}}, "mean_isomer_shift_mm_per_s": 1.69}, "structure": {"cell": {"a": 4, "c": 16.01}, "sites": [["Pd", "1a", 0, 0, 0], ["Pd", "1b", 0, 0, 0.5], ["Pd", "2g", 0, 0, 0.2511], ["Pd", "4i", 0, 0.5, 0.126], ["Pd", "4i", 0, 0.5, 0.3752], ["In", "1c", 0.5, 0.5, 0], ["Sn", "1d", 0.5, 0.5, 0.5], ["Sn", "2h", 0.5, 0.5, 0.2487]], "relaxed_in": "r²SCAN", "starting_structure": "a calculated one from the Alexandria database"}, "ground_state": {"method": "r²SCAN", "program": "dft", "energy_above_hull_meV_per_atom": 10, "magnetic_order": "none"}, "notes_on_the_results": {"notes": ["At Sn1, a coarser mesh of k-points changes the quadrupole splitting by 0.01 mm/s.", "So its gradient, in 10²¹ V/m², isn't given as a value: Vzz = −0.085 along c and η = 0.", "By Löwdin's projections, Sn1's valence shell holds 1.42 s and 2.47 p electrons, of which the p orbital along the axis of Vzz holds 0.82 electrons, and the two across it 0.82 each on average; Sn2's valence shell holds 1.41 s and 2.46 p electrons, of which the p orbital along the axis of Vzz holds 0.82 electrons, and the two across it 0.82 each on average. These counts move charge from anions to cations, so they compare only between sites with like neighbours, and to about 0.03 electron. In our tests an imbalance of under 0.2 electron followed the gradient poorly. In a few test crystals an s electron was worth about +3.6 mm/s of shift, and a p electron −0.4."]}, "run_times": {"this_property": ["r²SCAN single point with electric field gradients (16 atoms, 726 k-points): 11 s on 16 vCPUs (AMD EPYC).", "r²SCAN single point with electric field gradients (16 atoms, 324 k-points): 85 s on 4 vCPUs (Intel Xeon).", "r²SCAN single point (16 atoms, 864 k-points): 25 s on 16 vCPUs (AMD EPYC).", "Together these used 15 vCPU-minutes."]}}